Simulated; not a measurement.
{"formula": "Sr5Si3", "space_group": "I4/mcm", "property": "surface energy and work function", "of": {"face": "(1 0 1)", "termination": "half a plane of Sr, with Sr at 0.30 Å and Si at 0.77 Å beneath it as cut"}, "method": {"name": "r²SCAN on a slab", "program": "dft", "known_error": "In our r²SCAN tests, work functions were 0.2 eV too low on average and up to 0.7 (37 faces of 16 crystals), and five elements' mean surface energies within 21% of measurement; compounds' are untested."}, "notes": ["The surface stress is rough: in our test on one face of a metal, it went from 0.8 to 1.9 N/m with the mesh and the thickness.", "The cut leaves half of one plane on each side, and a face that ends in a whole plane can have very different values.", "The cut breaks 15.3 Sr–Si (3.27 to 3.95 Å), 11.1 Sr–Sr (3.70 to 4.15 Å) and 1.4 Si–Si (2.46 Å) bonds per nm², for the two new faces together.", "The slab is bare and stoichiometric. A learned potential (PET-OMat) chose its cut and starting positions, from which r²SCAN relaxed it. A reconstruction may have been missed, and no other thickness was tried."], "caution": "Some of these results are doubtful; see the notes after them.", "values": {"surface_energy_J_per_m2": 0.74, "work_function_eV": 2.54, "tensile_surface_stress_averaged_over_directions_N_per_m": 0.5, "outer_atoms_move_out_from_slab_middle_A": {"Sr": 0.22}}, "structure": {"cell": {"a": 8.096, "c": 15.789}, "sites": [["Sr", "4c", 0, 0, 0], ["Sr", "16l", 0.181, 0.681, 0.1398], ["Si", "4a", 0, 0, 0.25], ["Si", "8h", 0.3926, 0.8926, 0]], "relaxed_in": "r²SCAN", "starting_structure": "a measured one from the Crystallography Open Database", "slab": {"atoms": 64, "thickness_A": 14.4, "surface_cell": {"a": 9.75, "b": 15.04, "gamma": 101.6}}}, "ground_state": {"method": "r²SCAN", "program": "dft", "energy_above_hull_meV_per_atom": 2, "magnetic_order": "none"}, "notes_on_the_results": {"notes": ["Relaxing moves Sr atoms by up to 2.1 Å, so the values are of a face that has rearranged, and may no longer end as it was cut.", "Another cut of this face gives 0.75 J/m², as the mean of its two sides."]}, "run_times": {"this_property": ["The learned potential PET-OMat, first guess at the structure, which DFT may not use (16 atoms): 7 s on 4 vCPUs (Intel Xeon).", "The learned potential PET-OMat, screening and relaxations of candidate slabs, 3 runs (at most 112 atoms): from 57 s (1 face) to 8.7 min (14 faces) on 16 vCPUs, summing to 11 min.", "r²SCAN relaxation in a fixed cell, 6 runs (cell with vacuum): from 26 s (32 atoms, 25 k-points, 4 steps) to 2.9 min (48 atoms, 16 k-points, 6 steps) on 16 vCPUs (AMD EPYC), summing to 11 min.", "r²SCAN single point, 10 runs: from 22 s (32 atoms, 49 k-points, cell with vacuum) to 1.9 min (48 atoms, 30 k-points, cell with vacuum) on 16 vCPUs (AMD EPYC), summing to 11 min.", "Together these used 8.9 vCPU-hours.", "These runs were for 6 cuts of its faces together."]}}